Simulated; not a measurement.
{"formula": "CaCo2In5", "space_group": "Immm", "property": "altermagnetism and spin splitting", "method": {"name": "r²SCAN", "program": "dft", "known_error": "Its classing of a given order agreed with a second analysis for all 137 antiferromagnets in our tests, so it is as sure as the calculated order and structure."}, "notes": ["These values belong to the calculated collinear order, which may well not be the real one, and another order would have others.", "The remaining notes are on the crystal's structure and ground state.", "r²SCAN puts the magnetic metals Cr, Fe and Co too low in energy beside many of their compounds, so one that has been made can seem unstable, most of all where that element is among its competing phases.", "r²SCAN can give a metal moments that are too large, or that the real one lacks, and can choose the wrong order."], "caution": "The crystal's structure or ground state is in some doubt; see the notes after the results.", "structure": {"cell": {"a": 4.218, "b": 7.825, "c": 10.685}, "sites": [["Ca", "2a", 0, 0, 0], ["Co", "4j", 0.5, 0, 0.2597], ["In", "2d", 0.5, 0, 0.5], ["In", "8l", 0, 0.1998, 0.3462]], "relaxed_in": "r²SCAN", "starting_structure": "a guess, made by putting other elements into a known structure and scaling its cell"}, "values": {"is_altermagnet": false, "largest_spin_moment_within_a_sphere_μB": 1.51}, "ground_state": {"method": "r²SCAN", "program": "dft", "energy_above_hull_meV_per_atom": 161, "magnetic_order": "antiferromagnetic"}, "notes_on_the_results": {"notes": ["In the calculated order, spins are parallel out to 4.22 Å, and opposed in half of the Co–Co pairs at 4.45 Å and in all at 5.13 Å. The real crystal's pattern can be another.", "It isn't an altermagnet, since a translation takes one spin's atoms to the other's, which makes the two spins' bands the same at every k-point.", "The remaining notes are on the crystal's structure and ground state.", "In its magnetic order, a distortion strains the crystal by up to 0.4% and shifts atoms by up to 0.01 Å, which is averaged out in the structure that is given."]}}